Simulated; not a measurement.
{"formula": "GeSb2Te4", "space_group": "R-3m", "property": "surface energy and band edges", "of": {"face": "(1 0 -1 10)", "termination": "Te, with Sb at 0.21 Å beneath it as cut"}, "method": {"name": "r²SCAN+rVV10 on a slab, with HSE06 for the band edges that are marked so", "program": "dft", "known_error": "In our tests on ten faces, ionisation energies were on average 0.4 eV off in HSE06 and 0.8 in r²SCAN, and up to 1.1 and 1.7 too low (MgO), and seven faces' affinities 0.3 and 0.4 eV off on average, and up to 0.9 and 1.2; the surface energy is untested."}, "notes": ["Layers, chains or molecules can stay where the learned potential left them, with forces under the limit, so the outer atoms' moves are unsure.", "The cut breaks 5.1 Sb–Te (2.99 to 3.17 Å) and 2.5 Ge–Te (2.98 Å) bonds per nm², for the two new faces together.", "The slab is bare and stoichiometric. A learned potential (PET-OMat) chose its cut and starting positions, from which r²SCAN+rVV10 relaxed it, with its middle held. A reconstruction may have been missed.", "The remaining notes are on the crystal's structure and ground state.", "Without spin–orbit coupling, a narrow gap in r²SCAN+rVV10 of a compound of Sb, Te, Hg or Tl can be too wide as well as too narrow.", "With spin–orbit coupling a gap in r²SCAN+rVV10 is usually too narrow, so it needn't be nearer the real one than the gap without."], "caution": "Some of these results are doubtful; see the notes after them.", "structure": {"cell": {"a": 4.26, "c": 41.376}, "sites": [["Ge", "3a", 0, 0, 0], ["Sb", "6c", 0, 0, 0.4224], ["Te", "6c", 0, 0, 0.1302], ["Te", "6c", 0, 0, 0.2928]], "relaxed_in": "r²SCAN+rVV10", "starting_structure": "a calculated one from the Alexandria database", "slab": {"atoms": 42, "thickness_A": 16.5, "surface_cell": {"a": 4.26, "b": 18.48, "gamma": 90.0}}}, "values": {"surface_energy_J_per_m2": 0.34, "ionisation_energy_eV": 4.44, "electron_affinity_eV": 4.12, "ionisation_energy_hse06_eV": 4.51, "electron_affinity_hse06_eV": 3.99, "gap_at_face_eV": 0.33, "tensile_surface_stress_averaged_over_directions_N_per_m": 0.0, "outer_atoms_move_out_from_slab_middle_A": {"Te": -0.08}}, "ground_state": {"method": "r²SCAN+rVV10", "program": "dft", "energy_above_hull_meV_per_atom": 8, "magnetic_order": "none"}, "notes_on_the_results": {"notes": ["The surface stress isn't converged with thickness: a thinner slab gives -0.2 N/m.", "The values leave out spin–orbit coupling, which takes the crystal's gap from 0.33 to 0.00 eV, and can move both band edges. If it inverts the bands, the real face may have states that cross the gap."]}, "run_times": {"this_property": ["The learned potential PET-OMat, first guess at the structure, which DFT may not use (7 atoms): 15 s on 4 vCPUs (AMD EPYC).", "The learned potential PET-OMat, screening and relaxations of candidate slabs, 3 runs (at most 128 atoms): from 35 s (1 face) to 4.9 min (15 faces) on 16 vCPUs, summing to 6.3 min.", "r²SCAN+rVV10 relaxation in a fixed cell (7 atoms, 36 k-points, cell with vacuum, 3 steps): 34 s on 4 vCPUs (AMD EPYC).", "r²SCAN+rVV10 relaxation in a fixed cell, 7 runs (cell with vacuum): from 29 s (14 atoms, 36 k-points, 3 steps) to 2.1 h (84 atoms, 15 k-points, 7 steps) on 16 vCPUs, summing to 2.7 h.", "r²SCAN+rVV10 single point, 6 runs: from 13 s (7 atoms, 16 k-points, cell with vacuum) to 2.3 min (28 atoms, 4 k-points, cell with vacuum) on 4 vCPUs, summing to 4.4 min.", "r²SCAN+rVV10 single point, 7 runs: from 26 s (7 atoms, 182 k-points) to 13 min (56 atoms, 28 k-points, cell with vacuum) on 16 vCPUs, summing to 20 min.", "r²SCAN+rVV10 single point (84 atoms, 28 k-points, cell with vacuum): 4.7 min on 32 vCPUs (AMD EPYC).", "r²SCAN+rVV10 single point with band energies, 2 runs (cell with vacuum): 16 s (14 atoms, 49 k-points, bands at 16 k-points) and 4.0 min (42 atoms, 14 k-points, bands at 15 k-points) on 16 vCPUs.", "r²SCAN+rVV10 single point with band energies (7 atoms, 100 k-points, bands at 1 k-point): 11 s on 4 vCPUs (AMD EPYC).", "r²SCAN+rVV10 single point with band energies (84 atoms, 28 k-points, bands at 14 k-points, cell with vacuum): 25 min on 32 vCPUs (Intel Xeon).", "HSE06 single point with band energies (7 atoms, 100 k-points, bands at 8 k-points): 2.6 min on 16 vCPUs (Intel Xeon).", "HSE06 single point, 2 runs (cell with vacuum): 12 s (7 atoms, 16 k-points) and 9.8 min (28 atoms, 4 k-points) on 16 vCPUs (AMD EPYC).", "HSE06 single point (56 atoms, 6 k-points, cell with vacuum): 69 min on 32 vCPUs (AMD EPYC).", "Together these used 107 vCPU-hours.", "These runs were for 4 cuts of its faces together."]}}